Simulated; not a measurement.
{"formula": "Mg4PtAu", "space_group": "R-3m", "property": "orbital make-up of the electronic states", "method": {"name": "r²SCAN, with Löwdin's projections of the states", "program": "our DFT code", "known_error": "In our tests on 61 crystals, our DFT code and VASP agreed within 0.05 eV on a centre and 1 point on a share nine times in ten, but another choice of orbitals often changes a share by 10 to 60% of itself, and typically moves a centre by 0.1 eV, or by 0.3 for an early metal's d and 0.7 for a metal's p."}, "notes": ["Our DFT code projects the states on free atoms' orbitals, made orthogonal by Löwdin's method, and our own script averages over energy, so counts and shares are approximate.", "A shell's centre is the mean energy of the middle 80% of its filled states, over all its element's atoms, and its marks are the means around their 10% and 90% points. Its count includes its share of the bonds, so a formally empty shell has one too.", "Energies are from the Fermi level, and states are counted down to −12 eV. A shell may have gaps between its marks, so its centre is a mean and needn't be a level. Weight in a distant band can pull a mark far out, and the centre too.", "Densities of states are of both spins, and are converged to about 5%, except beside narrow peaks and in dips. Those at the Fermi level are averaged over about 0.1 eV, so beside a steep edge they take in its tail.", "These states are calculated without spin–orbit coupling, which would split Au 5d and Pt 5d."], "caution": "Some of these results are doubtful; see the notes after them.", "structure": {"cell": {"a": 4.447, "c": 22.052}, "sites": [["Mg", "6c", 0, 0, 0.1209], ["Mg", "6c", 0, 0, 0.3718], ["Pt", "3a", 0, 0, 0], ["Au", "3b", 0, 0, 0.5]], "relaxed_in": "r²SCAN", "starting_structure": "a calculated one from the Alexandria database"}, "values": {"filled_shells": {"Pt 5d": {"electrons_per_atom": 9.6, "centre_eV": -3.34, "lower_mark_eV": -3.9, "upper_mark_eV": -2.7}, "Au 5d": {"electrons_per_atom": 9.9, "centre_eV": -5.28, "lower_mark_eV": -5.7, "upper_mark_eV": -4.9}}, "states_at_the_fermi_level_per_eV_per_atom": 0.33, "mean_states_per_eV_per_atom_in_ranges_from_the_fermi_level": {"−1.5 to 0 eV": 0.27, "−0.3 to 0 eV": 0.3, "0 to 0.3 eV": 0.42, "0 to 1.5 eV": 0.42}, "shares_at_the_fermi_level_percent": {"Pt 5d": 5, "Au 5d": 1, "the rest": 93}, "states_at_the_fermi_level_per_eV_per_atom_of_its_element": {"Pt 5d": 0.11, "Au 5d": 0.029}}, "ground_state": {"method": "r²SCAN", "program": "our DFT code", "energy_above_hull_meV_per_atom": 76, "magnetic_order": "none"}, "notes_on_the_results": {"notes": ["Within 1.5 eV of the Fermi level the density of states, per eV and atom and averaged over about 0.1 eV, is highest (0.46) at +0.35 eV. Within 1.5 eV of the Fermi level it is lowest (0.20) at −1.40 eV.", "The rest of the states lies in shells that aren't named, such as most elements' outer s, or in no orbital, as between the atoms. At the Fermi level it is so large that the named shells are a poor description. Most metals' empty p shells aren't projected on, so their neighbours' counts and shares take in part of that weight."]}, "run_times": {"this_property": ["Our DFT code, r²SCAN single point with density of states (6 atoms, 9×9×9 k-mesh, 17×17×17 k-mesh for the density of states): 25 s on 16 vCPUs (Intel Xeon)."]}}